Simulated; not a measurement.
{"formula": "Ag2ZnSnS4", "space_group": "I-4", "property": "surface energy and band edges", "of": {"face": "(1 0 1)", "terminations": ["S, with Zn at 0.53 Å beneath it as cut", "Ag, with S at 0.59 Å beneath it as cut"]}, "method": {"name": "r²SCAN on a slab", "program": "dft"}, "notes": ["The cut breaks 8.4 Ag–S (2.55 to 2.56 Å) and 2.8 Zn–S (2.34 Å) bonds per nm², for the two new faces together.", "The slab's two sides differ, so its energy and stress are their means, and any pair of numbers is in the order of the terminations.", "The slab is bare and stoichiometric. A learned potential (PET-OMat) chose its cut.", "The values leave out spin–orbit coupling.", "The remaining notes are on the crystal's structure and ground state.", "r²SCAN puts Cu's and Ag's filled d levels too high, so such a compound's gap is typically 0.6 to 1.1 eV too narrow, and can close."], "caution": "Some of these results are doubtful; see the notes after them.", "values": {"mean_surface_energy_J_per_m2": null, "ionisation_energy_eV": null, "electron_affinity_eV": null}, "structure": {"cell": {"a": 5.818, "c": 10.861}, "sites": [["Ag", "2a", 0, 0, 0], ["Ag", "2c", 0, 0.5, 0.25], ["Zn", "2b", 0, 0, 0.5], ["Sn", "2d", 0, 0.5, 0.75], ["S", "8g", 0.2238, 0.2448, 0.6213]], "relaxed_in": "r²SCAN", "starting_structure": "a calculated one from the Alexandria database", "slab": {"atoms": 32, "thickness_A": 20.5, "surface_cell": {"a": 5.82, "b": 6.81, "gamma": 115.3}}}, "ground_state": {"method": "r²SCAN", "program": "dft", "energy_above_hull_meV_per_atom": 0, "magnetic_order": "none"}, "notes_on_the_results": {"notes": ["As cut, the slab seems to have an electric field inside, from a polar cut or from charge that passes between its sides, and it wasn't relaxed. Another termination of this face needn't have one. Such a field tilts a slab's levels, and makes its energy depend on its thickness. So its figures are unreliable, and none is given as a value."], "on_the_method": {"known_error": "None applies, since it gives no value."}}, "run_times": {"this_property": ["The learned potential PET-OMat, first guess at the structure, which DFT may not use (8 atoms): 7 s on 4 vCPUs (AMD EPYC).", "The learned potential PET-OMat, screening and relaxations of candidate slabs, 5 runs (at most 128 atoms): from 51 s (1 face) to 3.2 min (14 faces) on 16 vCPUs, summing to 7.8 min.", "r²SCAN single point, 31 runs: from 21 s (16 atoms, 112 k-points) to 12 min (80 atoms, 40 k-points, cell with vacuum) on 16 vCPUs, summing to 64 min.", "r²SCAN single point, 5 runs: from 27 s (8 atoms, 225 k-points) to 65 s (48 atoms, 4 k-points, cell with vacuum) on 4 vCPUs (Intel Xeon), summing to 3.4 min.", "r²SCAN relaxation in a fixed cell, 4 runs (cell with vacuum): from 42 s (48 atoms, 9 k-points, 6 steps) to 91 s (48 atoms, 12 k-points, 7 steps) on 16 vCPUs, summing to 4.2 min.", "r²SCAN single point with band energies, 2 runs (cell with vacuum): 44 s (48 atoms, 15 k-points, bands at 22 k-points) and 2.7 min (64 atoms, 16 k-points, bands at 20 k-points) on 16 vCPUs.", "r²SCAN single point with band energies, 2 runs (8 atoms, bands at 1 k-point): 9 s (75 k-points) and 11 s (5×5×5 k-mesh) on 4 vCPUs (Intel Xeon).", "HSE06 single point with band energies (8 atoms, 75 k-points, bands at 1 k-point): 18 s on 16 vCPUs (Intel Xeon).", "HSE06 single point, 2 runs (cell with vacuum): 74 s (48 atoms, 4 k-points) and 2.1 min (32 atoms, 6 k-points) on 16 vCPUs.", "Together these used 23 vCPU-hours.", "These runs were for 8 cuts of its faces together."]}}